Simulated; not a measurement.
{"formula": "Si2As2O7", "space_group": "P-1", "property": "spin–orbit splittings at the band edges", "method": {"name": "r²SCAN with spin–orbit coupling", "program": "dft", "known_error": "In our tests on 11 semiconductors with no atom heavier than tellurium, r²SCAN's split-off energies were typically 5% under the measured ones (in Carrier and Wei, arXiv:cond-mat/0403409), while its gaps are usually too narrow, and its spin splittings have had only one test against measurement (Sakano et al., arXiv:1205.3005)."}, "notes": ["The bands, and so the gap, were made self-consistent with spin–orbit coupling, with no atom moved.", "The crystal has an inversion, which with time reversal keeps every level twofold, so no band's spins are split.", "Coordinates of k are in the reciprocal axes of the conventional cell.", "The remaining notes are on the crystal's structure and ground state.", "The gap in r²SCAN+rVV10 is typically 20 to 30% too narrow, by our tests."], "caution": "The crystal's structure or ground state is in some doubt; see the notes after the results.", "structure": {"cell": {"a": 7.091, "b": 7.02, "c": 12.782, "alpha": 90.11, "beta": 81.1, "gamma": 87.84}, "sites": [["Si", "2i", 0.018, 0.2951, 0.1278], ["Si", "2i", 0.243, 0.158, 0.3832], ["Si", "2i", 0.3636, 0.2855, 0.5977], ["Si", "2i", 0.4081, 0.1748, 0.8114], ["As", "2i", 0.0057, 0.7516, 0.1119], ["As", "2i", 0.1946, 0.7168, 0.6342], ["As", "2i", 0.2403, 0.6908, 0.3345], ["As", "2i", 0.44, 0.247, 0.1522], ["O", "2i", 0.0706, 0.7783, 0.9743], ["O", "2i", 0.0472, 0.2867, 0.3904], ["O", "2i", 0.089, 0.5119, 0.1181], ["O", "2i", 0.1532, 0.7352, 0.7746], ["O", "2i", 0.2135, 0.4623, 0.629], ["O", "2i", 0.1997, 0.9388, 0.3601], ["O", "2i", 0.2063, 0.1648, 0.1434], ["O", "2i", 0.2421, 0.2988, 0.8873], ["O", "2i", 0.3212, 0.1719, 0.4952], ["O", "2i", 0.34, 0.1368, 0.6967], ["O", "2i", 0.4, 0.7013, 0.2117], ["O", "2i", 0.4072, 0.2465, 0.2947], ["O", "2i", 0.4455, 0.9795, 0.8716], ["O", "2i", 0.4159, 0.6448, 0.4196]], "relaxed_in": "r²SCAN+rVV10", "starting_structure": "a calculated one from the Alexandria database"}, "values": {"r²SCAN_gap_without_the_coupling_eV": 5.09, "r²SCAN_gap_with_the_coupling_eV": 5.08, "valence_top_at": "near k = (0.42, −0.42, 0.25)", "conduction_bottom_at": "zone-boundary point k = (0.5, 0.5, 0.5)", "valence_spin_splitting_meV": 0, "valence_spin_splitting_coefficient_α_eV_Å": 0, "conduction_spin_splitting_meV": 0, "conduction_spin_splitting_coefficient_α_eV_Å": 0}, "ground_state": {"method": "r²SCAN+rVV10", "program": "dft", "energy_above_hull_meV_per_atom": 56, "magnetic_order": "none"}, "notes_on_the_results": {"notes": ["Without the coupling, the conduction edge at the zone-boundary point k = (0.5, 0.5, 0.5) has three levels within 259 meV. With it, the second pair of levels there lies 196 meV higher than the first, and the third 257 meV higher. The closest fit to one threefold level has a split-off energy of under 1 meV. That doesn't count as a value, since unrelated levels can fit so small an energy by chance.", "Without the coupling, the valence edge isn't a threefold level that lies clear of the other bands, so it gets no split-off energy.", "The remaining notes are on the crystal's structure and ground state.", "The crystal's relaxation moved far from the starting structure."]}, "run_times": {"this_property": ["r²SCAN single point, 2 runs (44 atoms): 9 s (16 k-points) and 27 s (72 k-points) on 16 vCPUs (Intel Xeon).", "r²SCAN single point with band energies, 2 runs (44 atoms, 16 k-points): 22 s (bands at 23 k-points) and 62 s (bands at 94 k-points) on 16 vCPUs (Intel Xeon).", "r²SCAN+SOC single point with band energies (44 atoms, 16 k-points, with a search for the band edges over many further k-points): 57 s on 16 vCPUs (Intel Xeon).", "Together these used 47 vCPU-minutes."]}}